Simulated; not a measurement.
{"property": "formation energy and charge levels of a defect in a 2D semiconductor or insulator", "host": "monolayer SnS₂ (1T)", "formula": "SnS2", "defect": "Y on a site of Sn", "symbol": "Y_Sn", "series": ["Atoms on a site of Sn, in monolayer SnS₂, with what is put in changing", "Monolayers with Y on the site of a cation, with the host changing"], "method": "Plane-wave PAW DFT in our DFT code, on a free-standing monolayer that repeats only in its plane, with no symmetry and no vibrations. r²SCAN+rVV10 made 65 rough relaxations in a cell of 36 sites at one k-point, from different sites, remade bonds, random moves and net spins, and from the lowest neutral shapes among 120 relaxations in a learned potential. The search had no starts from the learned potential PET-MAD. In 3,051 other cases its starts gave a neutral form over 0.1 eV (4% of a typical gap) below the other first starts' in 1.0%, and such a form of another defect in 2.4%. That test covered only neutral states. r²SCAN+rVV10 relaxed the lowest few at each charge in the main cell of 108 sites at Γ, and HSE06, which has no dispersion here, relaxed the lowest few of those, and each charge's shape at the next. r²SCAN+rVV10 also tried HSE06's lowest. rev-vdW-DF2 relaxed only r²SCAN+rVV10's lowest, or failing that HSE06's. Each of these three functionals has its own lattice, which is held. Forces were brought under 0.025 eV/Å. The charges from −2 to +2 were tried. The screened hybrid is a single point on HSE06's structure. It is r²SCAN with a share of exact exchange that follows the sheet's calculated screening, from 13% at short range to 100% at long range. Spin–orbit coupling is only in the values that name it, which are single points with any moment along the normal. Each listed charge's lowest state in the main cell was tested by our DFT code's search for lower electronic states. A charged cell is corrected to a lone defect by our own form of the dielectric-slab correction (after Komsa and others, Phys. Rev. X 4, 031044), with r²SCAN+rVV10's static polarisabilities and the far atoms' potentials.", "lab_check_and_known_error": "This kind missed its lab check for levels, sites and ionisation energies, and passed it for the type of doping. The levels were measured by tunnelling in Mo and W dichalcogenides on substrates, while these sheets are free, and are themselves uncertain by 0.1 to 0.35 eV. With spin–orbit shifts added, HSE06's one-electron levels missed 21 measured depths by 0.30 eV on average (14% of the gap, against a mark of 10%), mostly by being shallower, and ordered 87% of clearly different pairs rightly. Its charge transition levels missed 12 by 0.29 eV (15%), the screened hybrid's by 0.27 (14%), and both ordered only 55% rightly. HSE06 had the measured type of doping in 24 of 26 cases, and the site, shape or spin in 10 of 14, some of them measured on thicker crystals, and two hosts' ionisation energies missed by 3% on average. Before doubtful measurements were set aside those were 25 of 29, 10 of 15 and, for three hosts, 6%. No formation energy was checked against a measurement. In r²SCAN+rVV10, and mostly in Mo and W dichalcogenides, a cell about twice as large moved formation energies and levels by 0.02 eV on average (under 1% of the mean energy or gap), though a shallow carrier's can move by 0.2. In that functional VASP repeated 49 formation energies to 0.02 eV on average (0.7% of their mean size), and 99 levels to under 0.01 eV (0.3% of the gap). In 59 cases from across this kind, a search with three times the starts found an HSE06 state that was over 0.1 eV lower (4% of a typical gap) at 10 of 195 charges, by up to 0.85 eV, though at none in a Mo or W dichalcogenide.", "definitions": "A defect counts as named while its guests stay near their sites and no other atom leaves its own by most of a bond. Other defects of the same atoms, such as swaps, weren't searched in full. Charge transition levels are thermodynamic, between the lowest shapes and spins found at each charge, and include the weakly screened energy of charging a sheet in vacuum. Of the band gaps, only the screened hybrid's and G₀W₀'s have that energy too, so a level just beyond another method's edge (a negative depth) can be inside a free sheet's gap. The screened hybrid's depths can be a few tenths of an eV too large, as its gap is mostly wider than G₀W₀'s and lacks spin–orbit coupling. A substrate or a dielectric would narrow the gap, and make donors and acceptors shallower. A carrier spreads over the cell if its mean weight on the outer half of the atoms is over 60% of that on all. A charge that is only such a carrier isn't counted, and a method that doesn't hold a charge has no value for its levels. A defect that is positive at mid-gap acts as a donor, and one that is negative as an acceptor, while a neutral one may still be a deep trap. There two charges are given where a level lies within 0.1 eV, and a neutral defect's spread carrier counts as given up. The screening length is 2π times the in-plane polarisability. One-electron levels are Kohn–Sham eigenvalues above that method's valence band, aligned by the far atoms with no charge correction. They're among the ten bands on either side of the last filled one, less those that spread over the cell. Without spin or spin–orbit coupling each holds two electrons. HSE06's solid reservoirs have r²SCAN+rVV10's cells, which are scaled to its own minimum unless they hold layers, chains or molecules. In a limit that is rich in one of the host's elements, the monolayer sets the other's, and no further compound is considered. A method in which the monolayer is unstable against its elements has no such limits. Heights count from the bent sheet, and nearest atoms are in Å from the defect's middle, with z along the normal. Moments are Hirshfeld's. A small v is a vacancy.", "notes": ["At the charge -2, r²SCAN+rVV10 didn't hold a further electron at the defect.", "In the screened hybrid the charge +2 isn't listed as stable, since it's the lowest only at Fermi levels where the perfect sheet itself traps carriers, or within 0.05 eV of those."], "host_values": {"lattice_constants_Å": {"HSE06": [3.66], "r²SCAN+rVV10": [3.655], "rev-vdW-DF2": [3.683]}, "bonds_in_HSE06_Å": {"Sn–S": [2.56]}, "band_gap_eV": {"HSE06": 2.52, "screened hybrid": 3.58, "r²SCAN+rVV10": 1.95, "rev-vdW-DF2": 1.48, "r²SCAN+rVV10 with spin–orbit coupling": 1.96, "G₀W₀ from r²SCAN, on HSE06's structure": 3.38}, "valence_band_from_the_vacuum_eV": {"HSE06": -7.44, "screened hybrid": -8.03, "r²SCAN+rVV10": -7.11, "rev-vdW-DF2": -6.95, "r²SCAN+rVV10 with spin–orbit coupling": -7.11}, "static_screening_length_in_r²SCAN+rVV10_Å": 46.2, "carriers_trapped_by_the_perfect_sheet": {"about": "In the same cells and methods, the sheet with no defect was searched for a pair of holes or of electrons that traps itself, from joined atoms and broken bonds, and in HSE06 for a single carrier, from a few distortions. A positive depth means that they are lower trapped than in the band, and a negative one that the state is metastable. No barrier to trapping was calculated, and none of this was checked against a measurement.", "states": [{"carriers": "two holes", "structure_in_HSE06": "Of the host's atoms, these have drawn together: S–S from 3.66 to 2.11 Å. Of the host's atoms, these have drawn apart: S–Sn from 2.56 to 3.73 Å and S–Sn from 2.56 to 3.74 Å. The sheet bends by 0.2 Å across the cell.", "transition": "(+2/0)", "above_the_valence_band_eV": {"HSE06": 0.08, "screened hybrid": 0.51, "r²SCAN+rVV10": -0.37}}]}, "formation_energy_eV_per_formula_unit": {"HSE06": -1.36, "r²SCAN+rVV10": -1.38, "rev-vdW-DF2": -1.11}}, "formation_energy_when_neutral_eV": {"caution": "Some of these results are doubtful; see the notes after them.", "from hcp Y and α-Sn": {"HSE06": -2.34, "r²SCAN+rVV10": -2.53, "rev-vdW-DF2": -2.5}, "on the two limits": "They are lower bounds, since a guest's own compounds with the host's elements may form first, which can raise them by several eV.", "Sn-rich, with Y from hcp Y": {"HSE06": -2.34, "r²SCAN+rVV10": -2.53, "rev-vdW-DF2": -2.5}, "S-rich, with Y from hcp Y": {"HSE06": -3.7, "r²SCAN+rVV10": -3.91, "rev-vdW-DF2": -3.61}, "notes_on_the_results": {"caution": ["In r²SCAN+rVV10 and rev-vdW-DF2 a carrier spreads over the cell, unlike in HSE06."]}}, "charge_with_the_Fermi_level_at_mid_gap": {"HSE06": "-1", "screened hybrid": "-1", "r²SCAN+rVV10": "-1", "rev-vdW-DF2": "-1"}, "charges_stable_within_the_gap": {"HSE06": [1, -1], "screened hybrid": [1, -1]}, "charge_transition_levels": [{"transition": "(+2/+1)", "caution": "Some of these results are doubtful; see the notes after them.", "from_the_vacuum_eV": {"HSE06": -7.83, "screened hybrid": -7.95, "r²SCAN+rVV10": -7.89, "rev-vdW-DF2": -7.81, "r²SCAN+rVV10 with spin–orbit coupling": -7.88}, "above_the_valence_band_eV": {"HSE06": -0.39, "screened hybrid": 0.08, "r²SCAN+rVV10": -0.78, "rev-vdW-DF2": -0.86, "r²SCAN+rVV10 with spin–orbit coupling": -0.77}, "below_the_conduction_band_eV": {"HSE06": 2.92, "screened hybrid": 3.5, "r²SCAN+rVV10": 2.73, "rev-vdW-DF2": 2.35, "r²SCAN+rVV10 with spin–orbit coupling": 2.73}, "notes_on_the_results": {"caution": ["In HSE06 and the screened hybrid the perfect sheet's own level for trapped holes is deeper than this one or within 0.2 eV of it, so in this step the defect holds them little better, if at all. At the charge +2 the same atoms were 0.2 eV lower as another defect, in r²SCAN+rVV10's rough search, which isn't counted."]}}, {"transition": "(+1/0)", "caution": "Some of these results are doubtful; see the notes after them.", "from_the_vacuum_eV": {"HSE06": -5.85, "screened hybrid": -6.03, "r²SCAN+rVV10": -6.35, "rev-vdW-DF2": -6.29, "r²SCAN+rVV10 with spin–orbit coupling": -6.35}, "above_the_valence_band_eV": {"HSE06": 1.6, "screened hybrid": 1.99, "r²SCAN+rVV10": 0.76, "rev-vdW-DF2": 0.65, "r²SCAN+rVV10 with spin–orbit coupling": 0.76}, "below_the_conduction_band_eV": {"HSE06": 0.93, "screened hybrid": 1.59, "r²SCAN+rVV10": 1.19, "rev-vdW-DF2": 0.83, "r²SCAN+rVV10 with spin–orbit coupling": 1.2}, "notes_on_the_results": {"caution": ["In r²SCAN+rVV10, rev-vdW-DF2 and r²SCAN+rVV10 with spin–orbit coupling a carrier spreads over the cell, unlike in HSE06. In HSE06 the charge 0 is never the lowest (negative U)."]}}, {"transition": "(0/-1)", "caution": "Some of these results are doubtful; see the notes after them.", "from_the_vacuum_eV": {"HSE06": -7.01, "screened hybrid": -7.12, "r²SCAN+rVV10": -6.73, "rev-vdW-DF2": -6.57, "r²SCAN+rVV10 with spin–orbit coupling": -6.72}, "above_the_valence_band_eV": {"HSE06": 0.43, "screened hybrid": 0.9, "r²SCAN+rVV10": 0.39, "rev-vdW-DF2": 0.38, "r²SCAN+rVV10 with spin–orbit coupling": 0.39}, "below_the_conduction_band_eV": {"HSE06": 2.09, "screened hybrid": 2.68, "r²SCAN+rVV10": 1.57, "rev-vdW-DF2": 1.11, "r²SCAN+rVV10 with spin–orbit coupling": 1.57}, "notes_on_the_results": {"caution": ["In r²SCAN+rVV10, rev-vdW-DF2 and r²SCAN+rVV10 with spin–orbit coupling a carrier spreads over the cell, unlike in HSE06. In HSE06 the charge 0 is never the lowest (negative U)."]}}, {"transition": "(+1/-1)", "from_the_vacuum_eV": {"HSE06": -6.43, "screened hybrid": -6.58, "r²SCAN+rVV10": -6.54, "rev-vdW-DF2": -6.43, "r²SCAN+rVV10 with spin–orbit coupling": -6.54}, "above_the_valence_band_eV": {"HSE06": 1.01, "screened hybrid": 1.45, "r²SCAN+rVV10": 0.57, "rev-vdW-DF2": 0.51, "r²SCAN+rVV10 with spin–orbit coupling": 0.57}, "below_the_conduction_band_eV": {"HSE06": 1.51, "screened hybrid": 2.14, "r²SCAN+rVV10": 1.38, "rev-vdW-DF2": 0.97, "r²SCAN+rVV10 with spin–orbit coupling": 1.38}}], "agreement_of_the_methods": "HSE06, r²SCAN+rVV10 and rev-vdW-DF2 agree on the sign of the formation energy from the elements, and span 0.19 eV, or 8% of the largest. HSE06, screened hybrid, r²SCAN+rVV10 and rev-vdW-DF2 agree on its charge at mid-gap. From the vacuum, the 4 functionals' (+2/+1) levels span 0.14 eV, or 6% of HSE06's gap. From the vacuum, the 4 functionals' (+1/0) levels span 0.50 eV, or 20% of HSE06's gap. From the vacuum, the 4 functionals' (0/-1) levels span 0.55 eV, or 22% of HSE06's gap. From the vacuum, the 4 functionals' (+1/-1) levels span 0.15 eV, or 6% of HSE06's gap.", "states": [{"charge": 2, "method": "HSE06", "net_spin_μB": 1, "structure": "One S lies 1.29 Å beyond the sheet's outer plane of atoms, with 1 S at 1.98 Å and 1 Y at 2.70 Å. One Y lies 0.41 Å along the normal and 0.12 Å sideways from a site of Sn, with 6 S at 2.64, 2.67, 2.71 (×2) and 2.76 (×2) Å and 4 Sn at 3.63, 3.72, 3.81 and 3.90 Å. A site of S is empty, and around it Sn–Sn is 4.16 Å, against 3.66 Å in the perfect sheet. Those two sites are 2.56 Å apart. Of the host's atoms, these have drawn apart: S–Sn from 2.56 to 3.11 Å and S–Sn from 2.56 to 3.42 Å. The sheet bends by 0.2 Å across the cell.", "largest_moments_μB": ["S 0.50", "S 0.33"], "Bader_charges_e": ["S -0.22", "Y +2.00"], "one_electron_levels_in_the_gap_eV": {"HSE06": ["1.59: down, empty, 89% on S, 8% on Sn"], "r²SCAN+rVV10 with spin–orbit coupling": ["0.68: empty"]}, "charge_correction_eV": 2.43, "nearest_atoms": ["S 0.55 -0.59 2.78", "Y 0.70 0.85 0.50", "S 2.43 -0.52 2.16", "S -1.21 1.78 -1.19", "S 0.57 -1.27 -1.25", "S 2.43 1.84 -1.27", "S 0.59 3.19 1.74", "Sn -3.29 0.96 -0.23", "Sn -1.24 -2.67 -0.32", "S 0.54 -3.57 1.31", "S -4.81 -0.24 1.37", "S -3.02 -1.28 -1.47", "S -2.97 -3.40 1.32", "Sn 2.42 4.02 0.16", "S -3.14 2.86 1.48", "Sn -1.25 4.01 0.17", "Sn 4.44 0.95 -0.19", "Sn 2.39 -2.60 -0.16"]}, {"charge": 1, "method": "HSE06", "net_spin_μB": 0, "structure": "One Y lies 0.46 Å along the normal from a site of Sn, with 6 S at 2.65 (×2), 2.70 and 2.75 (×3) Å and 6 Sn at 3.71 (×2), 3.79 (×2) and 3.87 (×2) Å. Of the host's atoms, these have drawn together: S–S from 3.66 to 2.07 Å. Of the host's atoms, these have drawn apart: S–Sn from 2.56 to 3.73 Å (×2). The sheet bends by 0.2 Å across the cell.", "Bader_charges_e": ["Y +2.02"], "one_electron_levels_in_the_gap_eV": {"HSE06": ["0.08: filled, 92% on S, 8% on Sn"], "r²SCAN+rVV10 with spin–orbit coupling": []}, "charge_correction_eV": 0.61, "nearest_atoms": ["Y 0.00 0.00 0.67", "S -0.60 -1.54 -1.53", "S -1.63 0.26 -1.52", "S 1.84 1.06 -1.09", "S 2.04 -1.22 1.83", "S -0.03 2.38 1.84", "S -2.16 -1.25 1.69", "Sn 3.69 0.03 0.25", "Sn 1.87 3.18 0.25", "Sn -2.01 -3.15 0.04", "Sn -3.74 -0.17 0.04", "Sn -1.80 3.42 0.44", "Sn 2.06 -3.27 0.44"], "next_states_found": [{"higher_by_eV": {"HSE06": 1.77}, "net_spin_μB": 2, "structure": "One Y lies 0.72 Å along the normal from a site of Sn, with 6 S at 2.66 (×3) and 2.79 (×3) Å and 6 Sn at 3.77 Å. The sheet bends by 0.3 Å across the cell."}]}, {"charge": 0, "method": "HSE06", "net_spin_μB": 1, "structure": "One Y lies on a site of Sn, with 6 S at 2.72 (×5) and 2.73 Å and 6 Sn at 3.67 (×4) and 3.68 (×2) Å.", "largest_moments_μB": ["S 0.07", "S 0.06", "S 0.06", "S 0.06", "S 0.06", "S 0.05"], "Bader_charges_e": ["Y +2.05"], "one_electron_levels_in_the_gap_eV": {"HSE06": ["0.21: down, empty, 92% on S, 7% on Sn"], "r²SCAN+rVV10 with spin–orbit coupling": []}, "nearest_atoms": ["Y 0.00 0.00 -0.04", "S -0.01 2.27 1.46", "S -1.97 -1.12 1.46", "S 1.94 -1.12 1.51", "S 0.01 -2.29 -1.50", "S 1.98 1.14 -1.50", "S -1.96 1.13 -1.55", "Sn 1.82 -3.18 0.04", "Sn -1.83 3.18 -0.07", "Sn 3.66 0.01 0.04", "Sn -3.67 -0.01 -0.06", "Sn -1.84 -3.18 -0.01", "Sn 1.84 3.19 -0.02"], "next_states_found": [{"higher_by_eV": {"HSE06": 0.52}, "net_spin_μB": 1, "structure": "One Y lies 0.45 Å along the normal from a site of Sn, with 6 S at 2.65 (×2), 2.69 and 2.74 (×3) Å and 6 Sn at 3.70 (×2), 3.79 (×2) and 3.87 (×2) Å. Of the host's atoms, these have drawn together: S–S from 3.66 to 2.08 Å. Of the host's atoms, these have drawn apart: S–Sn from 2.56 to 3.72 Å and S–Sn from 2.56 to 3.73 Å. The sheet bends by 0.2 Å across the cell."}]}, {"charge": -1, "method": "HSE06", "net_spin_μB": 0, "structure": "One Y lies on a site of Sn, with 6 S at 2.72 Å and 6 Sn at 3.66 Å.", "Bader_charges_e": ["Y +2.05"], "one_electron_levels_in_the_gap_eV": {"HSE06": [], "r²SCAN+rVV10 with spin–orbit coupling": ["0.09 (×2): filled"]}, "charge_correction_eV": 0.6, "nearest_atoms": ["Y 0.00 0.00 0.00", "S 1.97 1.14 -1.50", "S -1.97 1.14 -1.50", "S 1.97 -1.14 1.50", "S -1.97 -1.14 1.50", "S 0.00 2.28 1.50", "S 0.00 -2.27 -1.50", "Sn -1.83 3.17 0.00", "Sn 1.83 -3.17 0.00", "Sn 3.66 0.00 0.00", "Sn 1.83 3.17 0.00", "Sn -1.83 -3.17 0.00", "Sn -3.66 0.00 0.00"]}], "lowest_neutral_shapes_of_the_search": [{"method": "r²SCAN+rVV10, roughly, in the small cell", "above_the_lowest_eV": 0.0, "net_spin_μB": 1, "structure": "One Y lies on a site of Sn, with 6 S at 2.71 (×4) and 2.74 (×2) Å and 6 Sn at 3.65 (×2) and 3.67 (×4) Å."}, {"method": "r²SCAN+rVV10, roughly, in the small cell", "above_the_lowest_eV": 0.9, "net_spin_μB": 1, "structure": "One Y lies 0.53 Å along the normal and 0.07 Å sideways from a site of Sn, with 6 S at 2.62, 2.64, 2.70, 2.72 and 2.77 (×2) Å and 6 Sn at 3.64, 3.66, 3.71, 3.78, 3.80 and 3.88 Å. Of the host's atoms, these have drawn together: S–S from 3.66 to 2.13 Å. Of the host's atoms, these have drawn apart: S–Sn from 2.57 to 3.24 Å and S–Sn from 2.57 to 3.63 Å."}], "run_times": ["r²SCAN+rVV10 single point in our DFT code (36 atoms): 12 s on 4 vCPUs (AMD EPYC).", "r²SCAN+rVV10 rough relaxations of the search, up to eight in turn, in our DFT code, 16 runs (36 atoms): 51 to 939 s each on 4 vCPUs (AMD EPYC 9755).", "relaxations with a learned potential, and not DFT (36 atoms): 3 s on one shared H100.", "r²SCAN+rVV10 single point in our DFT code, 6 runs (108 atoms): 27 to 132 s each on 16 vCPUs (AMD EPYC, Intel Xeon 6975P-C, Intel Xeon Platinum 8488C).", "r²SCAN+rVV10 relaxation in our DFT code, 8 runs (108 atoms): 106 to 876 s each on 16 vCPUs (AMD EPYC 9755, Intel Xeon 6975P-C).", "HSE06 single point in our DFT code (108 atoms): 14 s on one H100.", "HSE06 relaxation in our DFT code, 10 runs (108 atoms): 15 to 40 s each on one H100.", "HSE06 search for a lower electronic state in our DFT code, 4 runs (108 atoms): 29 to 40 s each on one H100.", "r²SCAN+rVV10 search for a lower electronic state in our DFT code, 4 runs (108 atoms): 239 to 285 s each on 16 vCPUs (AMD EPYC 9755, Intel Xeon 6975P-C).", "screened hybrid single point in our DFT code (108 atoms): 26 s on one H200.", "screened hybrid single point with a search for a lower electronic state in our DFT code, 4 runs (108 atoms): 32 to 99 s each on one H100.", "rev-vdW-DF2 single point in our DFT code (108 atoms): 23 s on 16 vCPUs (AMD EPYC).", "rev-vdW-DF2 relaxation with a search for a lower electronic state in our DFT code, 4 runs (108 atoms): 97 to 325 s each on 16 vCPUs (AMD EPYC 9755).", "r²SCAN+rVV10 spin–orbit single point in our DFT code (108 atoms): 13 s on one H200.", "r²SCAN+rVV10 spin–orbit single point with a search for a lower electronic state in our DFT code, 4 runs (108 atoms): 15 to 28 s each on one H100."]}